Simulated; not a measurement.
{"formula": "Ba6NiAg", "space_group": "P-31c", "property": "electric field gradients and quadrupole couplings", "method": {"name": "r²SCAN", "program": "dft", "known_error": "In our tests on 74 crystals, none a known magnet or with a U, 83 quadrupole couplings lay typically 10% from the measured ones, but small ones can be far off, and in four salts with nearly degenerate d orbitals Fe's Mössbauer splittings were mostly 1.6 to 3 times too large."}, "notes": ["The gradients are for atoms at rest. Vzz is the tensor's principal value of largest size. A coupling is the size of eQVzz/h, for the isotope's tabulated quadrupole moment Q (Stone, IAEA, INDC(NDS)-0833, 2021).", "The remaining notes are on the crystal's structure and ground state.", "r²SCAN can give a metal moments that are too large, or that the real one lacks, and can choose the wrong order."], "caution": "Some of these results are doubtful; see the notes after them.", "values": {"sites": {"Ba": {"Vzz_1e21_V_per_m2": -6.79, "asymmetry": 0.34, "isotope": "137Ba", "quadrupole_coupling_size_MHz": 38.7, "highest_NQR_line_MHz": 19.7}, "Ni": {"Vzz_1e21_V_per_m2": null}, "Ag": {"Vzz_1e21_V_per_m2": null}}}, "structure": {"cell": {"a": 7.954, "c": 15.245}, "sites": [["Ba", "12i", 0.0005, 0.319, 0.6194], ["Ni", "2b", 0, 0, 0], ["Ag", "2c", "1/3", "2/3", 0.25]], "relaxed_in": "r²SCAN", "starting_structure": "a calculated one from the Alexandria database"}, "ground_state": {"method": "r²SCAN", "program": "dft", "energy_above_hull_meV_per_atom": 32, "magnetic_order": "ferrimagnetic", "kind_of_order_is_decided_in_this_method": false}, "notes_on_the_results": {"notes": ["In 10²¹ V/m², Vzz comes out as −0.31 (asymmetry 0.00) at Ni and +1.36 (asymmetry 0.00) at Ag. That isn't given as a value, since it changes much with the k-points.", "At Ba, a coarser mesh of k-points changes the gradient by 22%.", "The gradients are those of the magnetic state, whose order, uneven filling of the orbitals or slight distortion can give a site a gradient or an asymmetry that the structure's symmetry forbids. Where it makes a site's atoms differ, the largest is given. Vzz runs from −6.79 to −6.31 at Ba, from −0.31 to −0.24 at Ni and from +0.96 to +1.36 at Ag. An NQR line leaves out the hyperfine field of that order, which would split it.", "The remaining notes are on the crystal's structure and ground state.", "In its magnetic order, a distortion shifts atoms by up to 0.02 Å, which is averaged out in the structure that is given."]}, "run_times": {"this_property": ["r²SCAN single point with electric field gradients, with its SCF unconverged (32 atoms, 75 k-points, spin-polarised): 30 min on 16 vCPUs (AMD EPYC).", "r²SCAN single point with electric field gradients, 2 runs (32 atoms, spin-polarised): 11 min (48 k-points) and 31 min (75 k-points) on 32 vCPUs.", "Together these used 31 vCPU-hours."]}}